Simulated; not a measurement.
{"formula": "BaMoO3", "space_group": "C222_1", "property": "a calculation that gave no result", "of": {"calculation": "the electrons' response", "settings": {"functional": "hse06"}}, "method": {"name": "the electrons' response in HSE06, for the crystal as relaxed in r²SCAN+U (U = 2.7 eV on Mo)", "program": "dft"}, "notes": ["The remaining notes are on the crystal's structure and ground state.", "The gap in r²SCAN+U may be too narrow, but a U on Mo or W can also open a gap in a crystal that is really a metal.", "r²SCAN+U can choose the wrong magnetic order, or give one to a crystal that really has none.", "With a U, an order of the d orbitals can distort a crystal far more than it really does."], "caution": "The crystal's structure or ground state is in some doubt; see the notes after the results.", "structure": {"cell": {"a": 5.899, "b": 10.099, "c": 9.685}, "sites": [["Ba", "4a", 0.0025, 0, 0], ["Ba", "4b", 0, 0.6729, 0.25], ["Mo", "8c", 0.0001, 0.3361, 0.3862], ["O", "4a", 0.5036, 0, 0], ["O", "4b", 0, 0.182, 0.25], ["O", "8c", 0.2337, 0.4132, 0.2568], ["O", "8c", 0.247, 0.2509, 0.0056]], "relaxed_in": "r²SCAN+U (U = 2.7 eV on Mo)", "starting_structure": "a calculated one from the Open Quantum Materials Database"}, "ground_state": {"method": "r²SCAN+U", "program": "dft", "energy_above_hull_meV_per_atom": 73, "magnetic_order": "antiferromagnetic"}, "notes_on_the_results": {"notes": ["It was stopped before it finished.", "The remaining notes are on the crystal's structure and ground state.", "The crystal's relaxation began in space group P6_3/mmc with 20 atoms in the primitive cell, and didn't keep that symmetry.", "The crystal lies 73 meV per atom above another structure of this formula, one built by analogy with a form of SrMoO₃, in space group P4/mmm.", "Another structure of this formula, one from the Materials Project in space group P4/mmm, lies 54 meV per atom below the crystal.", "A U works against bonds between atoms of Mo or W, and favours moments in their place: in our tests with r²SCAN, it removed the pairs of MoO₂'s measured structure, and took the real La₂Mo₂O₇ from 9 to 67 meV per atom above the hull. This crystal has such bonds, so its energy above the hull is probably too high. Here such atoms have moments and lie near enough to bond, so those moments, the structure and any gap may be false."]}, "run_times": {"this_calculation": ["HSE06 single point (40 atoms, 16 k-points, spin-polarised): 2.3 h on 16 vCPUs (AMD EPYC).", "HSE06 DFPT permittivity and Born charges with their ground state, unfinished (40 atoms, 16 k-points, spin-polarised): 10 h on 32 vCPUs (AMD EPYC).", "Together these used 358 vCPU-hours."]}}